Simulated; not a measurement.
{"series": "Core levels of the products of the adsorption of the fluorocarbons on bare cubic TaN(100), distorted", "what_changes": "the carbon frame", "about": "These values are gathered from the members' own records, and the series may have further members that aren't given here. A pair of members is compared in the methods that have both. The methods disagree on it if two put it in opposite orders, each by more than any stated margin, and it's otherwise too close to tell if one is within that margin. Signs are counted likewise. A percentage is null where the mean size is within the margin. Agreement between methods doesn't show that they're right.", "quantities": [{"quantity": "F 1s binding energy from the Fermi level, in eV", "methods_and_checks": ["Plane-wave PAW DFT in VASP 6.6.1, as the difference of total energies with and without a core hole, corrected on a surface for the hole's periodic images. Each functional takes the same structure, which r²SCAN+rVV10 in our DFT code relaxed, mostly from a learned potential's proposal. Each element's binding energies are tied to one measured line, so the functionals' agreement on their size shows little, and it's their changes between members that test them. The runs have a frozen core, and on our test molecules r²SCAN's 2p shifts of Al, Si, P and S were on average 6 to 7% larger than all-electron PySCF's, by up to 0.6 eV, and some metals' were off by as large a share or more. A small shift whose initial- and final-state parts nearly cancel can be off by a larger one. A member with unlike atoms of an element gives the sort that its note names. Unless the quantity names an element, that atom can be of another element from one member to the next, as the one that binds comes first. Outside metals each face has its own zero, its vacuum level, so a change of binding energy between faces includes that of their potentials, and spectra wouldn't show it as it stands. Members can differ in their site and coverage, and their own records have the known errors."], "members": [{"member": "CF4", "note": "1s of F, bonded to Ta of the surface; its own record has a doubt; its sort is unchecked against measurements. Here the slab is probably too thin or too distorted, so Ta's lines may be off by 0.8 eV, which can be most of a shift, and others are less sure.", "r²SCAN": 684.29, "RPBE": 684.25, "PBEsol": 684.27}, {"member": "C4F6", "note": "1s of F, bonded to Ta of the surface; the mean of 3 at 684.19 and 1 at 684.65 in r²SCAN; its own record has a doubt; its sort is unchecked against measurements. Here the slab is probably too thin or too distorted, so Ta's lines may be off by 0.8 eV, which can be most of a shift, and others are less sure.", "r²SCAN": 684.3, "RPBE": 684.26, "PBEsol": 684.29}, {"member": "C4F8", "note": "1s of F, bonded to Ta of the surface; its own record has a doubt; its sort is unchecked against measurements. Here the slab is probably too thin or too distorted, so Ta's lines may be off by 0.8 eV, which can be most of a shift, and others are less sure.", "r²SCAN": 684.4, "RPBE": 684.33, "PBEsol": 684.37}], "agreement": {"margin": 0.1, "all methods": {"on_each_member's_sign": {"agree": 3, "disagree": 0}, "on_each_pair's_order": {"agree": 0, "disagree": 0, "too_close_to_tell": 3}}, "RPBE against r²SCAN": {"on_each_member's_sign": {"agree": 3, "disagree": 0}, "on_each_pair's_order": {"agree": 0, "disagree": 0, "too_close_to_tell": 3}, "mean_difference": -0.05, "mean_absolute_difference_as_percent_of_the_mean_size": 0.0, "mean_absolute_difference_in_changes_between_members_as_percent_of_their_mean_size": null}, "PBEsol against r²SCAN": {"on_each_member's_sign": {"agree": 3, "disagree": 0}, "on_each_pair's_order": {"agree": 0, "disagree": 0, "too_close_to_tell": 3}, "mean_difference": -0.02, "mean_absolute_difference_as_percent_of_the_mean_size": 0.0, "mean_absolute_difference_in_changes_between_members_as_percent_of_their_mean_size": null}}}, {"quantity": "shift of the named atom's line from the free molecule's, in eV", "methods_and_checks": ["Plane-wave PAW DFT in VASP 6.6.1, as the difference of total energies with and without a core hole, corrected on a surface for the hole's periodic images. Each functional takes the same structure, which r²SCAN+rVV10 in our DFT code relaxed, mostly from a learned potential's proposal. Each element's binding energies are tied to one measured line, so the functionals' agreement on their size shows little, and it's their changes between members that test them. The runs have a frozen core, and on our test molecules r²SCAN's 2p shifts of Al, Si, P and S were on average 6 to 7% larger than all-electron PySCF's, by up to 0.6 eV, and some metals' were off by as large a share or more. A small shift whose initial- and final-state parts nearly cancel can be off by a larger one. A member with unlike atoms of an element gives the sort that its note names. Unless the quantity names an element, that atom can be of another element from one member to the next, as the one that binds comes first. Outside metals each face has its own zero, its vacuum level, so a change of binding energy between faces includes that of their potentials, and spectra wouldn't show it as it stands. Members can differ in their site and coverage, and their own records have the known errors."], "members": [{"member": "CF4", "note": "1s of F, bonded to Ta of the surface; counted from free CF4's F bonded to C; its own record has a doubt; its sort is unchecked against measurements. Here the slab is probably too thin or too distorted, so Ta's lines may be off by 0.8 eV, which can be most of a shift, and others are less sure.", "r²SCAN": -7.82, "RPBE": -7.72, "PBEsol": -7.57}, {"member": "C4F6", "note": "1s of F, bonded to Ta of the surface; the mean of 3 at -7.31 and 1 at -6.85 in r²SCAN; counted from free C4F6's F bonded to C (the mean of 4 such atoms, at 694.78 eV in r²SCAN); its own record has a doubt; its sort is unchecked against measurements. Here the slab is probably too thin or too distorted, so Ta's lines may be off by 0.8 eV, which can be most of a shift, and others are less sure.", "r²SCAN": -7.19, "RPBE": -7.13, "PBEsol": -6.98}, {"member": "C4F8", "note": "1s of F, bonded to Ta of the surface; counted from free C4F8's F bonded to C; its own record has a doubt; its sort is unchecked against measurements. Here the slab is probably too thin or too distorted, so Ta's lines may be off by 0.8 eV, which can be most of a shift, and others are less sure.", "r²SCAN": -7.04, "RPBE": -6.98, "PBEsol": -6.83}], "agreement": {"margin": 0.1, "all methods": {"on_each_member's_sign": {"agree": 3, "disagree": 0}, "on_each_pair's_order": {"agree": 3, "disagree": 0}}, "RPBE against r²SCAN": {"on_each_member's_sign": {"agree": 3, "disagree": 0}, "on_each_pair's_order": {"agree": 3, "disagree": 0}, "mean_difference": 0.0733, "mean_absolute_difference_as_percent_of_the_mean_size": 1.0, "mean_absolute_difference_in_changes_between_members_as_percent_of_their_mean_size": 5.1}, "PBEsol against r²SCAN": {"on_each_member's_sign": {"agree": 3, "disagree": 0}, "on_each_pair's_order": {"agree": 3, "disagree": 0}, "mean_difference": 0.223, "mean_absolute_difference_as_percent_of_the_mean_size": 3.0, "mean_absolute_difference_in_changes_between_members_as_percent_of_their_mean_size": 5.1}}}, {"quantity": "C 1s binding energy from the Fermi level, in eV", "methods_and_checks": ["Plane-wave PAW DFT in VASP 6.6.1, as the difference of total energies with and without a core hole, corrected on a surface for the hole's periodic images. Each functional takes the same structure, which r²SCAN+rVV10 in our DFT code relaxed, mostly from a learned potential's proposal. Each element's binding energies are tied to one measured line, so the functionals' agreement on their size shows little, and it's their changes between members that test them. The runs have a frozen core, and on our test molecules r²SCAN's 2p shifts of Al, Si, P and S were on average 6 to 7% larger than all-electron PySCF's, by up to 0.6 eV, and some metals' were off by as large a share or more. A small shift whose initial- and final-state parts nearly cancel can be off by a larger one. A member with unlike atoms of an element gives the sort that its note names. Unless the quantity names an element, that atom can be of another element from one member to the next, as the one that binds comes first. Outside metals each face has its own zero, its vacuum level, so a change of binding energy between faces includes that of their potentials, and spectra wouldn't show it as it stands. Members can differ in their site and coverage, and their own records have the known errors."], "members": [{"member": "CF4", "note": "1s of C in CF2, bonded to 2 F, and to Ta of the surface; its own record has a doubt; its sort is unchecked against measurements. Here the slab is probably too thin or too distorted, so Ta's lines may be off by 0.8 eV, which can be most of a shift, and others are less sure.", "r²SCAN": 286.04, "RPBE": 286.02, "PBEsol": 286.28}, {"member": "C4F6", "note": "1s of C in C4F2, bonded to C, and to N and 2 Ta of the surface; its own record has a doubt; its sort is unchecked against measurements. Here the slab is probably too thin or too distorted, so Ta's lines may be off by 0.8 eV, which can be most of a shift, and others are less sure.", "r²SCAN": 284.32, "RPBE": 284.28, "PBEsol": 284.46}, {"member": "C4F8", "note": "1s of C in C4F6, bonded to 2 F and 2 C; its own record has a doubt; its sort is unchecked against measurements. Here the slab is probably too thin or too distorted, so Ta's lines may be off by 0.8 eV, which can be most of a shift, and others are less sure.", "r²SCAN": 291.0, "RPBE": 290.63, "PBEsol": 290.65}], "agreement": {"margin": 0.1, "all methods": {"on_each_member's_sign": {"agree": 3, "disagree": 0}, "on_each_pair's_order": {"agree": 3, "disagree": 0}}, "RPBE against r²SCAN": {"on_each_member's_sign": {"agree": 3, "disagree": 0}, "on_each_pair's_order": {"agree": 3, "disagree": 0}, "mean_difference": -0.143, "mean_absolute_difference_as_percent_of_the_mean_size": 0.0, "mean_absolute_difference_in_changes_between_members_as_percent_of_their_mean_size": 5.2}, "PBEsol against r²SCAN": {"on_each_member's_sign": {"agree": 3, "disagree": 0}, "on_each_pair's_order": {"agree": 3, "disagree": 0}, "mean_difference": 0.01, "mean_absolute_difference_as_percent_of_the_mean_size": 0.1, "mean_absolute_difference_in_changes_between_members_as_percent_of_their_mean_size": 8.8}}}, {"quantity": "shift from the substrate's own line, of a surface atom that the species has changed, in eV", "methods_and_checks": ["Plane-wave PAW DFT in VASP 6.6.1, as the difference of total energies with and without a core hole, corrected on a surface for the hole's periodic images. Each functional takes the same structure, which r²SCAN+rVV10 in our DFT code relaxed, mostly from a learned potential's proposal. Each element's binding energies are tied to one measured line, so the functionals' agreement on their size shows little, and it's their changes between members that test them. The runs have a frozen core, and on our test molecules r²SCAN's 2p shifts of Al, Si, P and S were on average 6 to 7% larger than all-electron PySCF's, by up to 0.6 eV, and some metals' were off by as large a share or more. A small shift whose initial- and final-state parts nearly cancel can be off by a larger one. A member with unlike atoms of an element gives the sort that its note names. Unless the quantity names an element, that atom can be of another element from one member to the next, as the one that binds comes first. Outside metals each face has its own zero, its vacuum level, so a change of binding energy between faces includes that of their potentials, and spectra wouldn't show it as it stands. Members can differ in their site and coverage, and their own records have the known errors."], "members": [{"member": "CF4", "note": "4f7/2 of surface Ta bonded to 5 N, and to F of the species; its own record has a doubt; its sort is unchecked against measurements. Here the slab is probably too thin or too distorted, so Ta's lines may be off by 0.8 eV, which can be most of a shift, and others are less sure.", "r²SCAN": 0.35, "RPBE": 0.26, "PBEsol": 0.23}, {"member": "C4F6", "note": "4f7/2 of surface Ta bonded to 5 N, and to F and C of the species; its own record has a doubt; its sort is unchecked against measurements. Here the slab is probably too thin or too distorted, so Ta's lines may be off by 0.8 eV, which can be most of a shift, and others are less sure.", "r²SCAN": 1.04, "RPBE": 0.88, "PBEsol": 0.84}, {"member": "C4F8", "note": "4f7/2 of surface Ta bonded to 5 N, and to F of the species; its own record has a doubt; its sort is unchecked against measurements. Here the slab is probably too thin or too distorted, so Ta's lines may be off by 0.8 eV, which can be most of a shift, and others are less sure.", "r²SCAN": 0.07, "RPBE": 0.02, "PBEsol": 0.01}], "agreement": {"margin": 0.1, "all methods": {"on_each_member's_sign": {"agree": 2, "disagree": 0, "too_close_to_tell": 1}, "on_each_pair's_order": {"agree": 3, "disagree": 0}}, "RPBE against r²SCAN": {"on_each_member's_sign": {"agree": 2, "disagree": 0, "too_close_to_tell": 1}, "on_each_pair's_order": {"agree": 3, "disagree": 0}, "mean_difference": -0.1, "mean_absolute_difference_as_percent_of_the_mean_size": 20.5, "mean_absolute_difference_in_changes_between_members_as_percent_of_their_mean_size": 11.3}, "PBEsol against r²SCAN": {"on_each_member's_sign": {"agree": 2, "disagree": 0, "too_close_to_tell": 1}, "on_each_pair's_order": {"agree": 3, "disagree": 0}, "mean_difference": -0.127, "mean_absolute_difference_as_percent_of_the_mean_size": 26.0, "mean_absolute_difference_in_changes_between_members_as_percent_of_their_mean_size": 14.4}}}]}